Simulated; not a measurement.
{"series": "Wet etching by H₂O₂, as an oxidant, with no further water molecules: Si–H, with H or SiH₃ on the centre", "what_changes": "the number of SiH₃ groups on the centre", "about": "These values are gathered from the members' own records, and the series may have further members that aren't given here. A pair of members is compared in the methods that have both. The methods disagree on it if two put it in opposite orders, each by more than any stated margin, and it's otherwise too close to tell if one is within that margin. Signs are counted likewise. A percentage is null where the mean size is within the margin. Agreement between methods doesn't show that they're right.", "quantities": [{"quantity": "the free-energy barrier at 25 °C, in kJ/mol, as the largest rise from the separate reactants, their complex or an intermediate", "methods_and_checks": ["Each cluster is a free molecule, whose name gives the bond that breaks after a dash, or as atoms 1 and 2 of its SMILES, and one step's rate isn't a film's etch rate. The functionals' values are def2-TZVPD single points by PySCF 2.15.1, in SMD water unless another continuum is named, on B3LYP-D4's structures, which a learned potential proposed, and with B3LYP-D4's vibrations. Any CCSD(T) is Psi4 1.11's DLPNO, with MP2's correction to the basis limit and ωB97M-V's solvation. The separate reactants are the cluster alone, and the etchant with its waters, each at 1 mol/L but for water, which is pure. Every method's barrier is along the path whose top is the lowest found by ωB97M-V, though it may start from a minimum beside that path, and every method's highest free energy is on that same path, which needn't be the lowest by the other methods. These calculations missed their check against measurements. ωB97M-V's barriers are 13 kJ/mol (17%) off on average for molecules in water, and order 49 of 53 clearly different pairs rightly, but its differences are about as far off as the measured ones are large. Against films' etch rates it's 27 kJ/mol (30%) off for Si, Ge and their compounds, and 44 (54%) too low for metals' oxides. It orders only 24 of 35 clear pairs of films rightly, and wrongly makes nitride faster than silica in dilute HF, and Ge slower than Si in H₂O₂.", "In our oxidations by peroxides, ωB97M-V is on average 14 kJ/mol (about 12% of the barrier) above CCSD(T) at 100 highest saddles whose O–O is over 1.7 Å, by up to 49, but on average level with it at 292 shorter ones. So a barrier with a long O–O is probably too high, and its choice between two mechanisms with unlike O–O lengths is unreliable.", "The products' complex is the lowest oxidised form that was found, which may lie further steps beyond the last saddle."], "members": [{"member": "SiH(SiH₃)₂–H", "note": "Oxidation in one step. Its record lists a doubt.", "ωB97M-V": 168.5, "LC-ωPBE-D3(BJ)": 188.4, "ωB97M-V in C-PCM": 176.6}, {"member": "Si(SiH₃)₃–H", "note": "Oxidation in one step. Its record lists a doubt.", "ωB97M-V": 185.0, "PBE0-D3(BJ)": 141.9, "r²SCAN-D4": 99.4, "LC-ωPBE-D3(BJ)": 210.6, "CCSD(T)": 136.0, "ωB97M-V in C-PCM": 189.7}]}, {"quantity": "the path's highest free energy above the separate reactants at 25 °C, in kJ/mol", "methods_and_checks": ["Each cluster is a free molecule, whose name gives the bond that breaks after a dash, or as atoms 1 and 2 of its SMILES, and one step's rate isn't a film's etch rate. The functionals' values are def2-TZVPD single points by PySCF 2.15.1, in SMD water unless another continuum is named, on B3LYP-D4's structures, which a learned potential proposed, and with B3LYP-D4's vibrations. Any CCSD(T) is Psi4 1.11's DLPNO, with MP2's correction to the basis limit and ωB97M-V's solvation. The separate reactants are the cluster alone, and the etchant with its waters, each at 1 mol/L but for water, which is pure. Every method's barrier is along the path whose top is the lowest found by ωB97M-V, though it may start from a minimum beside that path, and every method's highest free energy is on that same path, which needn't be the lowest by the other methods. These calculations missed their check against measurements. ωB97M-V's barriers are 13 kJ/mol (17%) off on average for molecules in water, and order 49 of 53 clearly different pairs rightly, but its differences are about as far off as the measured ones are large. Against films' etch rates it's 27 kJ/mol (30%) off for Si, Ge and their compounds, and 44 (54%) too low for metals' oxides. It orders only 24 of 35 clear pairs of films rightly, and wrongly makes nitride faster than silica in dilute HF, and Ge slower than Si in H₂O₂.", "In our oxidations by peroxides, ωB97M-V is on average 14 kJ/mol (about 12% of the barrier) above CCSD(T) at 100 highest saddles whose O–O is over 1.7 Å, by up to 49, but on average level with it at 292 shorter ones. So a barrier with a long O–O is probably too high, and its choice between two mechanisms with unlike O–O lengths is unreliable.", "The products' complex is the lowest oxidised form that was found, which may lie further steps beyond the last saddle."], "members": [{"member": "SiH(SiH₃)₂–H", "ωB97M-V": 168.5, "LC-ωPBE-D3(BJ)": 188.4, "ωB97M-V in C-PCM": 176.6}, {"member": "Si(SiH₃)₃–H", "ωB97M-V": 185.0, "PBE0-D3(BJ)": 141.9, "r²SCAN-D4": 99.4, "LC-ωPBE-D3(BJ)": 210.6, "CCSD(T)": 136.0, "ωB97M-V in C-PCM": 189.7}]}, {"quantity": "the free energy of the whole reaction with the neutral reagent, between separate molecules with no explicit water at 25 °C, in kJ/mol", "methods_and_checks": ["Each cluster is a free molecule, whose name gives the bond that breaks after a dash, or as atoms 1 and 2 of its SMILES, and one step's rate isn't a film's etch rate. The functionals' values are def2-TZVPD single points by PySCF 2.15.1, in SMD water unless another continuum is named, on B3LYP-D4's structures, which a learned potential proposed, and with B3LYP-D4's vibrations. Any CCSD(T) is Psi4 1.11's DLPNO, with MP2's correction to the basis limit and ωB97M-V's solvation. The separate reactants are the cluster alone, and the etchant with its waters, each at 1 mol/L but for water, which is pure.", "Against eight measured equilibria, ωB97M-V's net reactions are 28 kJ/mol (109%) too favourable for the four in which HF replaces a borate's OH, and 6 (47%) off on average for the rest."], "members": [{"member": "SiH(SiH₃)₂–H", "ωB97M-V": -398.8, "PBE0-D3(BJ)": -393.0, "r²SCAN-D4": -395.1, "LC-ωPBE-D3(BJ)": -399.4, "CCSD(T)": -409.6, "ωB97M-V in C-PCM": -396.2}, {"member": "Si(SiH₃)₃–H", "ωB97M-V": -391.8, "PBE0-D3(BJ)": -385.7, "r²SCAN-D4": -387.7, "LC-ωPBE-D3(BJ)": -392.3, "CCSD(T)": -401.8, "ωB97M-V in C-PCM": -389.2}], "agreement": {"margin": 4.0, "all methods": {"on_each_member's_sign": {"agree": 2, "disagree": 0}, "on_each_pair's_order": {"agree": 1, "disagree": 0}}, "PBE0-D3(BJ) against ωB97M-V": {"on_each_member's_sign": {"agree": 2, "disagree": 0}, "on_each_pair's_order": {"agree": 1, "disagree": 0}, "mean_difference": 5.95, "mean_absolute_difference_as_percent_of_the_mean_size": 1.5, "mean_absolute_difference_in_changes_between_members_as_percent_of_their_mean_size": 4.3}, "r²SCAN-D4 against ωB97M-V": {"on_each_member's_sign": {"agree": 2, "disagree": 0}, "on_each_pair's_order": {"agree": 1, "disagree": 0}, "mean_difference": 3.9, "mean_absolute_difference_as_percent_of_the_mean_size": 1.0, "mean_absolute_difference_in_changes_between_members_as_percent_of_their_mean_size": 5.7}, "LC-ωPBE-D3(BJ) against ωB97M-V": {"on_each_member's_sign": {"agree": 2, "disagree": 0}, "on_each_pair's_order": {"agree": 1, "disagree": 0}, "mean_difference": -0.55, "mean_absolute_difference_as_percent_of_the_mean_size": 0.1, "mean_absolute_difference_in_changes_between_members_as_percent_of_their_mean_size": 1.4}, "CCSD(T) against ωB97M-V": {"on_each_member's_sign": {"agree": 2, "disagree": 0}, "on_each_pair's_order": {"agree": 1, "disagree": 0}, "mean_difference": -10.4, "mean_absolute_difference_as_percent_of_the_mean_size": 2.6, "mean_absolute_difference_in_changes_between_members_as_percent_of_their_mean_size": 11.4}, "ωB97M-V in C-PCM against ωB97M-V": {"on_each_member's_sign": {"agree": 2, "disagree": 0}, "on_each_pair's_order": {"agree": 1, "disagree": 0}, "mean_difference": 2.6, "mean_absolute_difference_as_percent_of_the_mean_size": 0.7, "mean_absolute_difference_in_changes_between_members_as_percent_of_their_mean_size": 0.0}}}]}